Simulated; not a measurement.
{"property": "hyperfine couplings of a paramagnetic defect, as ESR and ENDOR would see them", "host": "wurtzite GaN", "formula": "GaN", "defect": "Ag on a site of Ga", "symbol": "Ag_Ga", "charge": 1, "spin_S": "3/2", "method": "Every coupling is calculated by DFT, and not measured, in the plane-wave PAW program VASP 6.6.1 (a patched build), with the tensors as in Szász, Hornos, Marsman and Gali (Phys. Rev. B 88, 075202). Each is under its method's name: the screened hybrid HSE06; DD-PBE0, an unscreened hybrid with a share of 1/ε∞ = 0.184 of exact exchange (with ε∞ from r²SCAN in our DFT code); the meta-GGA r²SCAN; or the GGA PBEsol. With less exact exchange a trapped carrier tends to spread further. The cell has 156 sites, on r²SCAN's lattice from our DFT code, with the Γ point alone, a cutoff of 405 eV and the PAW files Ag_sv_GW, Ga_d_GW and N. The starting structure and the spin came from an earlier search over sites, shapes and spins, in r²SCAN and HSE06 in our DFT code. HSE06 relaxed it at that spin, aiming at forces under 0.05 eV/Å. Each method was then made self-consistent at that one structure and spin, from HSE06's orbitals. To show the one k-point's error, which is probably smaller in the hybrids, PBEsol was also run on a 2×2×2 Monkhorst–Pack mesh. The contact term includes VASP's perturbative term for the core's polarisation at Ag and N, which VASP finds with a GGA's potential in every method. It leaves out the frozen core's polarisation at Ga. No zero-field splitting is given, since this method can't give one for spins on heavier atoms or on separate anions. The calculation is scalar-relativistic, with no spin–orbit coupling, and so has no g shift and no orbital term. It has no vibrations either. Nuclear spins, moments and abundances are from EasySpin's table, after Stone (IAEA INDC(NDS)-0658 and 0650).", "lab_check": "For transition-metal guests' own nuclei, the method missed its check against 28 measured couplings: HSE06's median error in a coupling's size was 39%, with 8 within 30%. DD-PBE0's was 39%, r²SCAN's 51% and PBEsol's 48%. Even the 16 d³ and d⁵ ions of V to Fe, which have little orbital moment, were all too small in size in HSE06, by 30 to 57%. The 5 d⁷ and d⁸ ions of Co, Ni and Cu, whose orbital term is left out, were all too large, by 15 to 216%. For nuclei other than transition-metal guests' own, the method passed its check against 73 measured couplings of 45 centres: HSE06's median error in a coupling's size was 7%, with 65 within 30%. DD-PBE0's was 7%, r²SCAN's 10% and PBEsol's 19%. HSE06's median error in 16 measured quadrupole couplings' sizes was 8%, and 58 of 71 centres had the point group of their source's model. Signs weren't checked, and many of the measured values were read from abstracts or from others' tables. Another 8 measured centres have no finished calculation.", "known_error": "In tests in HSE06 on a few centres, the largest coupling of the atom with the most spin changed by up to 7% in a cell twice as large (5 centres, in SiC, AlN, Si₃N₄ and HfO₂), by up to 3% with a higher cutoff and finer grids (9 centres), and by under 1% when relaxed further (10). In the first two of those tests, weaker couplings changed by up to 11% and 6%. All of those were at the Γ point. For five more centres in smaller cells of InGaZnO₄, In₂O₃ and ZnO, three of them at a mean-value point, the higher cutoff and finer grids changed none by over 4%. In narrower gaps the spin reaches further, and the errors are larger: for Se⁺ in Si, in PBEsol, 512 sites on a mesh changed the nearest Si's coupling by about 20%, and a weaker one by over a factor of two. Each PAW file was tested on a few small radicals or free ions, against all-electron X2C in PySCF in the same functional, with the coupling's operator by our own code. Each isotope below has VASP's error in a for the worst test with s-like spin, and for the worst with pure p or d spin, whose a comes from polarisation alone, where there was such a test. Those errors are percentages of the all-electron HSE06 value, and a positive one lies on the side away from zero. With p or d spin, much of r²SCAN's and PBEsol's difference from HSE06 in a is this error in the core's treatment, so b and the atoms' spins compare the functionals more fairly. The field gradients weren't tested in that way. Quadrupole couplings of B, Zn, Ga, Ge and In may be somewhat off. Searching 47 defects again, with three times the random moves, found a state that was over 0.1 eV lower at 5 of their 154 stable charges (3%), all in oxides.", "definitions": "Couplings are for H = S·A·I, with the state's whole spin S, and include the sign of the isotope's magnetic moment. The isotropic part a is the contact term. The axial part b is half of the dipolar principal value of largest size, so an axial tensor has a + 2b along its axis and a − b across it. At g = 2, 28.0 MHz splits a line by 1 mT. Vzz is the electric field gradient's principal value of largest size, and η is |Vxx − Vyy|/|Vzz|. In the methods other than HSE06, b and Vzz are from the principal values whose axes lie nearest to HSE06's. An atom's spin is the net spin, in electrons, of all the space that is nearer to it than to any other atom, so a vacancy's is shared among its neighbours. The parts by angular momentum are those within its PAW sphere, which misses much of a diffuse orbital and can take in some of a neighbour's. Places are in Å from the defect's middle. They and the axes are in the Cartesian frame of the primitive cell below. A small v is a vacancy.", "notes": ["Another state, with Sz = 1/2, was relaxed too, and in HSE06 lies 0.23 eV above this one. That one has opposed spins, and so is a mixture of spin states, whose own energies usually lie further apart.", "Spin lies in the d shell of Ag. Except in high-spin d⁵ and octahedral d³, the missing orbital term can change its couplings by up to a factor of three, or even their sign."], "structure_in_HSE06": {"in_words": "One Ag lies on a 4-fold site of Ga, with 4 N at 2.14 Å.", "atoms_as_element_x_y_z_spin": ["Ag 0.00 0.00 0.00 0.54", "N 0.00 0.00 2.14 0.50", "N -1.75 -1.01 -0.70 0.52", "N 1.75 -1.01 -0.70 0.52", "N 0.00 2.02 -0.70 0.52"]}, "spin_on_all_atoms_by_element": {"HSE06": {"Ag": 0.54, "Ga": -0.02, "N": 2.48}, "DD-PBE0": {"Ag": 0.55, "Ga": -0.01, "N": 2.45}, "r²SCAN": {"Ag": 0.55, "Ga": -0.02, "N": 2.47}, "PBEsol": {"Ag": 0.55, "Ga": 0.06, "N": 2.39}, "PBEsol on the mesh": {"Ag": 0.57, "Ga": 0.07, "N": 2.36}}, "isotopes": {"¹⁰⁷Ag": {"I": "1/2", "γ/2π_MHz/T": -1.731, "natural_abundance_percent": 51.839, "tests_on_radicals": {"with pure d spin": {"all_electron_a_in_HSE06_MHz": 108, "VASP's_error_percent": {"HSE06": 2}}, "with s-like spin": {"all_electron_a_in_HSE06_MHz": -1759, "VASP's_error_percent": {"HSE06": 1, "r²SCAN": 1, "PBEsol": 0}}, "VASP's_error_in_b_in_HSE06_percent": 1}}, "⁶⁹Ga": {"I": "3/2", "γ/2π_MHz/T": 10.248, "Q_barn": 0.171, "natural_abundance_percent": 60.108, "tests_on_radicals": {"with s-like spin": {"all_electron_a_in_HSE06_MHz": 1783, "VASP's_error_percent": {"HSE06": -1, "r²SCAN": -3, "PBEsol": 0}}, "with pure p spin": {"all_electron_a_in_HSE06_MHz": -310, "VASP's_error_percent": {"HSE06": 22, "r²SCAN": 31, "PBEsol": 5}}, "VASP's_error_in_b_in_HSE06_percent": -2}}, "¹⁴N": {"I": "1", "γ/2π_MHz/T": 3.078, "Q_barn": 0.02044, "natural_abundance_percent": 99.632, "tests_on_radicals": {"with s-like spin": {"all_electron_a_in_HSE06_MHz": 127, "VASP's_error_percent": {"HSE06": 2, "r²SCAN": 13, "PBEsol": 5}}, "with pure p spin": {"all_electron_a_in_HSE06_MHz": 26.2, "VASP's_error_percent": {"HSE06": 6, "r²SCAN": 67, "PBEsol": 22}}, "VASP's_error_in_b_in_HSE06_percent": 3}}}, "about_the_shells": "No symmetry was imposed on the runs. The approximate point group has those of the crystal's operations that keep the nearby atoms within 0.07 Å (0.2 Å in a flexible network, if its bonds match), and the main spins and their couplings within 15%, in HSE06 or on a mesh if one was run. Spins and tensors are averaged over it, since the supercell and its k-point often have less symmetry than the defect. Where they split like nuclei by more than that, the group found is too low. A shell is the nuclei of one element that lie about as far from the defect's middle and whose principal values match within about 5% of the largest, by symmetry or by chance. Its values are their mean, and its place, neighbours and axis are those of one of them. Only the defect's own atoms, those with the most spin and the most strongly coupled are given, and none that lies nearly as close to the defect's image in the next cell. The values are for one frozen structure, whose spin can be gathered on fewer atoms than ESR finds. A real centre that hops or tunnels between like distortions shows their average, and one on another of the host's sites may differ.", "approximate_point_group": "C3v", "shells": [{"nucleus": "¹⁰⁷Ag", "count": 1, "role": "the defect's own and the one with the most spin in HSE06", "place_Å": "0.00 0.00 0.00", "neighbours": "4 N at 2.14 Å", "spin_on_each_atom": {"HSE06": 0.54, "DD-PBE0": 0.552, "r²SCAN": 0.552, "PBEsol": 0.554, "PBEsol on the mesh": 0.57}, "spin_in_its_sphere_in_HSE06": {"s": -0.024, "p": 0.045, "d": 0.458, "f": 0.003}, "isotropic_a_MHz": {"HSE06": 97.1, "DD-PBE0": 84.1, "r²SCAN": 70.0, "PBEsol": 37.0, "PBEsol on the mesh": 39.2}, "core's_part_of_a_in_HSE06_MHz": 7.24, "axial_b_MHz": {"HSE06": -0.24, "DD-PBE0": -0.28, "r²SCAN": -0.33, "PBEsol": -0.41, "PBEsol on the mesh": -0.41}, "principal_values_in_HSE06_MHz": [97.4, 97.4, 96.7]}, {"nucleus": "⁶⁹Ga", "count": 6, "place_Å": "3.24 0.02 0.02", "from_the_nearest_atom_with_the_most_spin_Å": 3.24, "neighbours": "4 N at 1.93 to 1.95 Å", "spin_on_each_atom": {"HSE06": -0.001, "DD-PBE0": 0.0, "r²SCAN": -0.001, "PBEsol": 0.004, "PBEsol on the mesh": 0.004}, "spin_in_its_sphere_in_HSE06": {"s": -0.004, "p": -0.005, "d": 0.008}, "isotropic_a_MHz": {"HSE06": -24.5, "DD-PBE0": -23.2, "r²SCAN": -25.7, "PBEsol": -17.3, "PBEsol on the mesh": -16.4}, "axial_b_MHz": {"HSE06": 0.59, "DD-PBE0": 0.69, "r²SCAN": 0.65, "PBEsol": 0.9, "PBEsol on the mesh": 0.93}, "principal_values_in_HSE06_MHz": [-25.7, -24.6, -23.4], "quadrupole_coupling_eQVzz/h_MHz": {"HSE06": 9.57, "DD-PBE0": 9.28, "r²SCAN": 8.37, "PBEsol": 7.58, "PBEsol on the mesh": 7.97}, "η_in_HSE06": 0.48}, {"nucleus": "⁶⁹Ga", "count": 3, "place_Å": "1.61 -0.92 -2.65", "from_the_nearest_atom_with_the_most_spin_Å": 3.24, "neighbours": "4 N at 1.93 to 1.96 Å", "spin_on_each_atom": {"HSE06": -0.001, "DD-PBE0": 0.0, "r²SCAN": -0.001, "PBEsol": 0.004, "PBEsol on the mesh": 0.004}, "spin_in_its_sphere_in_HSE06": {"s": -0.004, "p": -0.005, "d": 0.008}, "isotropic_a_MHz": {"HSE06": -22.5, "DD-PBE0": -21.4, "r²SCAN": -24.0, "PBEsol": -16.6, "PBEsol on the mesh": -16.3}, "axial_b_MHz": {"HSE06": 0.78, "DD-PBE0": 0.84, "r²SCAN": 0.75, "PBEsol": 0.97, "PBEsol on the mesh": 0.98}, "principal_values_in_HSE06_MHz": [-23.5, -23.1, -21.0], "axis_of_b_in_HSE06": "0.43 -0.25 0.87", "quadrupole_coupling_eQVzz/h_MHz": {"HSE06": 11.9, "DD-PBE0": 11.5, "r²SCAN": 10.5, "PBEsol": 9.42, "PBEsol on the mesh": 9.89}, "η_in_HSE06": 0.39}, {"nucleus": "⁶⁹Ga", "count": 3, "place_Å": "1.64 -0.94 2.62", "from_the_nearest_atom_with_the_most_spin_Å": 3.23, "neighbours": "4 N at 1.94 to 1.95 Å", "spin_on_each_atom": {"HSE06": -0.001, "DD-PBE0": 0.0, "r²SCAN": -0.001, "PBEsol": 0.003, "PBEsol on the mesh": 0.004}, "spin_in_its_sphere_in_HSE06": {"s": -0.004, "p": -0.004, "d": 0.006}, "isotropic_a_MHz": {"HSE06": -22.3, "DD-PBE0": -21.3, "r²SCAN": -23.5, "PBEsol": -16.6, "PBEsol on the mesh": -16.2}, "axial_b_MHz": {"HSE06": 0.64, "DD-PBE0": 0.73, "r²SCAN": 0.67, "PBEsol": 0.94, "PBEsol on the mesh": 1.01}, "principal_values_in_HSE06_MHz": [-23.5, -22.5, -21.1], "axis_of_b_in_HSE06": "0.83 -0.48 0.29", "quadrupole_coupling_eQVzz/h_MHz": {"HSE06": 10.6, "DD-PBE0": 10.3, "r²SCAN": 9.59, "PBEsol": 8.85, "PBEsol on the mesh": 9.36}, "η_in_HSE06": 0.07}, {"nucleus": "¹⁴N", "count": 4, "place_Å": "1.75 -1.01 -0.70", "from_the_nearest_atom_with_the_most_spin_Å": 2.14, "neighbours": "3 Ga at 1.95 to 1.96 Å and 1 Ag at 2.14 Å", "spin_on_each_atom": {"HSE06": 0.514, "DD-PBE0": 0.493, "r²SCAN": 0.464, "PBEsol": 0.4, "PBEsol on the mesh": 0.415}, "spin_in_its_sphere_in_HSE06": {"s": 0.015, "p": 0.353}, "isotropic_a_MHz": {"HSE06": 8.2, "DD-PBE0": 7.32, "r²SCAN": 12.0, "PBEsol": 5.42, "PBEsol on the mesh": 5.63}, "core's_part_of_a_in_HSE06_MHz": -8.81, "axial_b_MHz": {"HSE06": 7.46, "DD-PBE0": 7.04, "r²SCAN": 6.42, "PBEsol": 4.9, "PBEsol on the mesh": 5.29}, "principal_values_in_HSE06_MHz": [23.1, 0.86, 0.62], "axis_of_b_in_HSE06": "0.82 -0.47 -0.32", "quadrupole_coupling_eQVzz/h_MHz": {"HSE06": 2.91, "DD-PBE0": 2.68, "r²SCAN": 2.18, "PBEsol": 1.52, "PBEsol on the mesh": 1.76}, "η_in_HSE06": 0.01}, {"nucleus": "⁶⁹Ga", "count": 3, "place_Å": "-4.78 -2.76 0.00", "from_the_nearest_atom_with_the_most_spin_Å": 5.52, "neighbours": "4 N at 1.94 to 1.95 Å", "spin_on_each_atom": {"HSE06": -0.001, "DD-PBE0": -0.001, "r²SCAN": -0.001, "PBEsol": -0.001, "PBEsol on the mesh": -0.001}, "spin_in_its_sphere_in_HSE06": {"p": -0.001}, "isotropic_a_MHz": {"HSE06": -2.99, "DD-PBE0": -3.14, "r²SCAN": -4.36, "PBEsol": -4.02, "PBEsol on the mesh": -3.69}, "axial_b_MHz": {"HSE06": 0.15, "DD-PBE0": 0.15, "r²SCAN": 0.18, "PBEsol": 0.18, "PBEsol on the mesh": 0.19}, "principal_values_in_HSE06_MHz": [-3.17, -3.11, -2.69], "axis_of_b_in_HSE06": "0.86 0.50 -0.06", "quadrupole_coupling_eQVzz/h_MHz": {"HSE06": 2.06, "DD-PBE0": 2.0, "r²SCAN": 1.95, "PBEsol": 1.78, "PBEsol on the mesh": 1.89}, "η_in_HSE06": 0.73}, {"nucleus": "⁶⁹Ga", "count": 6, "place_Å": "-1.60 2.77 5.19", "from_the_nearest_atom_with_the_most_spin_Å": 6.1, "neighbours": "4 N at 1.94 to 1.95 Å", "spin_on_each_atom": {"HSE06": 0.0, "DD-PBE0": 0.001, "r²SCAN": 0.0, "PBEsol": 0.001, "PBEsol on the mesh": 0.001}, "spin_in_its_sphere_in_HSE06": {"d": 0.001}, "isotropic_a_MHz": {"HSE06": -2.16, "DD-PBE0": -2.22, "r²SCAN": -3.07, "PBEsol": -2.55, "PBEsol on the mesh": -1.62}, "axial_b_MHz": {"HSE06": 0.18, "DD-PBE0": 0.2, "r²SCAN": 0.2, "PBEsol": 0.23, "PBEsol on the mesh": 0.22}, "principal_values_in_HSE06_MHz": [-2.39, -2.3, -1.79], "axis_of_b_in_HSE06": "0.81 -0.49 -0.34", "quadrupole_coupling_eQVzz/h_MHz": {"HSE06": 1.41, "DD-PBE0": 1.42, "r²SCAN": 1.5, "PBEsol": 1.43, "PBEsol on the mesh": 1.47}, "η_in_HSE06": 0.62}, {"nucleus": "¹⁴N", "count": 6, "place_Å": "4.80 -0.92 -0.64", "from_the_nearest_atom_with_the_most_spin_Å": 4.93, "neighbours": "4 Ga at 1.93 to 1.96 Å", "spin_on_each_atom": {"HSE06": 0.034, "DD-PBE0": 0.036, "r²SCAN": 0.04, "PBEsol": 0.041, "PBEsol on the mesh": 0.041}, "spin_in_its_sphere_in_HSE06": {"s": 0.002, "p": 0.025}, "isotropic_a_MHz": {"HSE06": 0.92, "DD-PBE0": 0.86, "r²SCAN": 1.26, "PBEsol": 0.81, "PBEsol on the mesh": 0.99}, "core's_part_of_a_in_HSE06_MHz": -0.63, "axial_b_MHz": {"HSE06": 0.66, "DD-PBE0": 0.69, "r²SCAN": 0.74, "PBEsol": 0.7, "PBEsol on the mesh": 0.7}, "principal_values_in_HSE06_MHz": [2.24, 0.27, 0.26], "axis_of_b_in_HSE06": "0.98 -0.17 -0.10", "quadrupole_coupling_eQVzz/h_MHz": {"HSE06": 0.17, "DD-PBE0": 0.18, "r²SCAN": 0.18, "PBEsol": 0.17, "PBEsol on the mesh": 0.17}, "η_in_HSE06": 0.38}], "agreement_between_methods": {"about": "Each is against HSE06. The overlap is 1 − Σ|s − s′|/Σ(|s| + |s′|) over all atoms, and is 1 where their spins are the same. The counts and the mean are over the shells above that have a principal value of 5 MHz or more in HSE06, and the mean is of the changes' sizes, in the principal value whose axis lies nearest to that of HSE06's largest.", "DD-PBE0": {"overlap_of_the_atoms'_spins": 0.97, "shells_with_the_same_sign_of_a": "5 of 5", "same_strongest_shell": true, "mean_change_in_the_largest_principal_value_percent": 7}, "r²SCAN": {"overlap_of_the_atoms'_spins": 0.93, "shells_with_the_same_sign_of_a": "5 of 5", "same_strongest_shell": true, "mean_change_in_the_largest_principal_value_percent": 10}, "PBEsol": {"overlap_of_the_atoms'_spins": 0.85, "shells_with_the_same_sign_of_a": "5 of 5", "same_strongest_shell": true, "mean_change_in_the_largest_principal_value_percent": 33}}, "host_crystal": {"space_group": "P6_3mc", "primitive_cell_Å": ["3.1839 0.0000 0.0000", "-1.5920 2.7574 0.0000", "0.0000 0.0000 5.1846"], "supercell_matrix": [[3, -1, 1], [-2, -3, 2], [1, -2, -2]], "nearest_image_Å": 12.6}, "run_times": ["a rough start in PBEsol or PBEsol+U, an HSE06 relaxation, and the couplings in HSE06 and then in the three other methods, and in PBEsol on a mesh, in VASP (156 atoms): 7,449 s on 32 vCPUs (AMD EPYC).", "a rough start in PBEsol or PBEsol+U and an HSE06 relaxation of the other state, in VASP (156 atoms): 8,816 s on 32 vCPUs (AMD EPYC)."]}